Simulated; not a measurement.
{"formula": "C16H13BrO2", "space_group": "Cc", "property": "orbital make-up of the electronic states", "method": {"name": "r²SCAN+rVV10, with Löwdin's projections of the states", "program": "our DFT code", "known_error": "In our tests on 61 crystals, our DFT code and VASP agreed within 0.05 eV on a centre and 1 point on a share nine times in ten, but another choice of orbitals often changes a share by 10 to 60% of itself, and typically moves a centre by 0.1 eV, or by 0.3 for an early metal's d and 0.7 for a metal's p."}, "notes": ["Our DFT code projects the states on free atoms' orbitals, made orthogonal by Löwdin's method, and our own script averages over energy, so counts and shares are approximate.", "A shell's centre is the mean energy of the middle 80% of its filled states, over all its element's atoms, and its marks are the means around their 10% and 90% points. Its count includes its share of the bonds, so a formally empty shell has one too.", "What a shell has below the lowest energy that is counted, as in the 2s bands of N, O and F, is left out, so its count can be short.", "Energies are from the valence-band top, and states are counted down to −12 eV. A shell may have gaps between its marks, so its centre is a mean and needn't be a level. Weight in a distant band can pull a mark far out, and the centre too.", "The shares of the highest filled and the lowest empty state are means over any states that are degenerate with them. Those within 0.3 eV can differ, since a flatter band nearby can outweigh that state.", "The rest of the states lies in shells that aren't named, such as most elements' outer s, or in no orbital, as between the atoms.", "These states are calculated without spin–orbit coupling, which would split Br 4p."], "caution": "The crystal's structure or ground state is in some doubt; see the notes after the results.", "values": {"filled_shells": {"C 2p": {"electrons_per_atom": 2.7, "centre_eV": -5.45, "lower_mark_eV": -9.6, "upper_mark_eV": -1.7}, "H 1s": {"electrons_per_atom": 0.7, "centre_eV": -5.93, "lower_mark_eV": -9.5, "upper_mark_eV": -3.2}, "O 2p": {"electrons_per_atom": 4.2, "centre_eV": -4.51, "lower_mark_eV": -8.3, "upper_mark_eV": -1.5}, "Br 4p": {"electrons_per_atom": 5.0, "centre_eV": -3.05, "lower_mark_eV": -6.2, "upper_mark_eV": -1.5}}, "shares_within_0.3_eV_of_the_valence_band_top_percent": {"C 2p": 88, "O 2p": 6, "Br 4p": 4, "the rest": 2}, "shares_within_0.3_eV_of_the_conduction_band_bottom_percent": {"C 2p": 92, "O 2p": 2, "Br 4p": 1, "H 1s": 1, "the rest": 4}, "shares_of_the_highest_filled_state_percent": {"C 2p": 88, "O 2p": 6, "Br 4p": 4, "the rest": 2}, "shares_of_the_lowest_empty_state_percent": {"C 2p": 93, "O 2p": 1, "Br 4p": 1, "the rest": 5}}, "structure": {"cell": {"a": 18.171, "b": 8.517, "c": 7.93, "beta": 98.39}, "sites": [["C", "4a", 0, 0.0006, 0], ["C", "4a", 0.0029, 0.2556, 0.145], ["C", "4a", 0.0086, 0.3714, 0.6885], ["C", "4a", 0.0745, 0.0134, 0.9919], ["C", "4a", 0.08, 0.2653, 0.1337], ["C", "4a", 0.115, 0.1472, 0.0596], ["C", "4a", 0.2361, 0.1447, 0.7397], ["C", "4a", 0.2682, 0.2615, 0.657], ["C", "4a", 0.2798, 0.023, 0.8235], ["C", "4a", 0.3393, 0.3615, 0.1428], ["C", "4a", 0.3467, 0.2692, 0.6552], ["C", "4a", 0.3545, 0.0182, 0.818], ["C", "4a", 0.3851, 0.39, 0.5838], ["C", "4a", 0.3897, 0.1378, 0.734], ["C", "4a", 0.4617, 0.3789, 0.5758], ["C", "4a", 0.4662, 0.1282, 0.7252], ["H", "4a", 0.0469, 0.3943, 0.5975], ["H", "4a", 0.0278, 0.2718, 0.7692], ["H", "4a", 0.1026, 0.0794, 0.4324], ["H", "4a", 0.1107, 0.3673, 0.186], ["H", "4a", 0.174, 0.1558, 0.0531], ["H", "4a", 0.1763, 0.1436, 0.7362], ["H", "4a", 0.2531, 0.0682, 0.3884], ["H", "4a", 0.2986, 0.4, 0.2226], ["H", "4a", 0.3198, 0.2561, 0.0724], ["H", "4a", 0.3887, 0.0761, 0.3782], ["H", "4a", 0.3922, 0.3382, 0.2238], ["H", "4a", 0.4534, 0.1523, 0.1187], ["H", "4a", 0.4687, 0.3994, 0.9471], ["O", "4a", 0.0057, 0.4965, 0.3004], ["O", "4a", 0.3498, 0.4776, 0.0174], ["Br", "4a", 0.1992, 0.3987, 0.5252]], "relaxed_in": "r²SCAN+rVV10", "starting_structure": "a measured one from the Crystallography Open Database"}, "ground_state": {"method": "r²SCAN+rVV10", "program": "our DFT code", "energy_above_hull_meV_per_atom": 231, "magnetic_order": "none"}, "notes_on_the_results": {"notes": ["The remaining notes are on the crystal's structure and ground state.", "Its volume ends 8% smaller than in the measured structure from which it began. The calculation leaves out thermal and zero-point expansion.", "In our tests on crystals of molecules, so narrow a gap in r²SCAN+rVV10 was typically 25 to 40% narrower than HSE06's, which may itself be too narrow."]}, "run_times": {"this_property": ["Our DFT code, r²SCAN+rVV10 single point with density of states (64 atoms, 4×4×4 k-mesh, 448-point k-mesh for the density of states): 5.7 min on 16 vCPUs (Intel Xeon)."]}}